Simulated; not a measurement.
{"formula": "KBa2Ta3O10", "space_group": "P4/mmm", "property": "orbital make-up of the electronic states", "method": {"name": "r²SCAN, with Löwdin's projections of the states", "program": "our DFT code", "known_error": "In our tests on 61 crystals, our DFT code and VASP agreed within 0.05 eV on a centre and 1 point on a share nine times in ten, but another choice of orbitals often changes a share by 10 to 60% of itself, and typically moves a centre by 0.1 eV, or by 0.3 for an early metal's d and 0.7 for a metal's p."}, "notes": ["Our DFT code projects the states on free atoms' orbitals, made orthogonal by Löwdin's method, and our own script averages over energy, so counts and shares are approximate.", "A shell's centre is the mean energy of the middle 80% of its filled states, over all its element's atoms, and its marks are the means around their 10% and 90% points. Its count includes its share of the bonds, so a formally empty shell has one too.", "What a shell has below the lowest energy that is counted, as in the 2s bands of N, O and F, is left out, so its count can be short.", "Energies are from the valence-band top, and states are counted down to −12 eV, or −17 for K 3p and Ba 5p. A shell may have gaps between its marks, so its centre is a mean and needn't be a level. Weight in a distant band can pull a mark far out, and the centre too.", "The shares of the highest filled and the lowest empty state are means over any states that are degenerate with them. Those within 0.3 eV can differ, since a flatter band nearby can outweigh that state.", "The rest of the states lies in shells that aren't named, such as most elements' outer s, or in no orbital, as between the atoms. Most metals' empty p shells aren't projected on, so their neighbours' counts and shares take in part of that weight.", "The empty d shell of Ba is projected on for the shares, and not for the counts.", "The d shell of Ba is wide enough to take in part of the neighbours' states, so its weight in the filled states can be too high.", "These states are calculated without spin–orbit coupling, which would split Ba 5p and Ta 5d.", "The remaining notes are on the crystal's structure and ground state.", "The gap in r²SCAN is typically 20 to 30% too narrow, by our tests."], "values": {"filled_shells": {"K 3p": {"electrons_per_atom": 6.0, "centre_eV": -11.95, "lower_mark_eV": -12.0, "upper_mark_eV": -11.9}, "Ba 5p": {"electrons_per_atom": 5.9, "centre_eV": -10.15, "lower_mark_eV": -10.4, "upper_mark_eV": -8.3}, "Ta 5d": {"electrons_per_atom": 2.4, "centre_eV": -3.37, "lower_mark_eV": -5.0, "upper_mark_eV": -1.7}, "O 2p": {"electrons_per_atom": 5.0, "centre_eV": -2.08, "lower_mark_eV": -4.4, "upper_mark_eV": -0.6}}, "shares_within_0.3_eV_of_the_valence_band_top_percent": {"O 2p": 97, "Ba 5d": 1, "the rest": 2}, "shares_within_0.3_eV_of_the_conduction_band_bottom_percent": {"Ta 5d": 94, "O 2p": 3, "Ba 5d": 2, "the rest": 1}, "shares_of_the_highest_filled_state_percent": {"O 2p": 99, "Ba 5d": 1, "the rest": 1}, "shares_of_the_lowest_empty_state_percent": {"Ta 5d": 97, "Ba 5d": 2}}, "structure": {"cell": {"a": 3.945, "c": 15.696}, "sites": [["K", "1a", 0, 0, 0], ["Ba", "2g", 0, 0, 0.3539], ["Ta", "1d", 0.5, 0.5, 0.5], ["Ta", "2h", 0.5, 0.5, 0.2043], ["O", "2e", 0, 0.5, 0.5], ["O", "2h", 0.5, 0.5, 0.092], ["O", "2h", 0.5, 0.5, 0.3742], ["O", "4i", 0, 0.5, 0.2303]], "relaxed_in": "r²SCAN", "starting_structure": "a calculated one, made by putting other elements into a structure from the Materials Project or the Crystallography Open Database and relaxing it with the learned potential PET-OMat"}, "ground_state": {"method": "r²SCAN", "program": "our DFT code", "energy_above_hull_meV_per_atom": 37, "magnetic_order": "none"}, "notes_on_the_results": {"notes": ["The highest energy at which K 3p holds most of the states is −11.80 eV, and the next band begins 1.05 eV above that. The highest energy at which Ba 5p holds most of the states is −9.80 eV, and the next band begins 3.75 eV above that."]}, "run_times": {"this_property": ["Our DFT code, r²SCAN single point with density of states, 2 runs (16 atoms, 147 k-points, 784-point k-mesh for the density of states): 21 to 28 s each on 16 vCPUs (Intel Xeon).", "Of these, the runs added for the analysis of the shells (methods run: r²SCAN) used 5.6 vCPU-minutes.", "Of these, the runs added for the analysis of the band edges (methods run: r²SCAN) used 7.5 vCPU-minutes.", "A calculation may also rest on runs that weren't added for it."]}}